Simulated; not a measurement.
{"formula": "PbO", "space_group": "P4/nmm", "property": "shifts of the vibrations at Γ with pressure", "method": {"name": "harmonic modes at Γ, from force constants by displacements in r²SCAN+rVV10, in cells with 2% less and more volume, with the shape and atoms relaxed", "program": "The DFT code, with our own scripts for the modes and their slopes", "known_error": "In our tests on 14 insulators without moments, half of 62 measured slopes, all under 10 cm⁻¹ per GPa, were met within 0.4, and nine in ten within 1.1."}, "notes": ["A Grüneisen parameter is −d ln ν/d ln V, and a slope is that times the frequency over the bulk modulus, both at zero pressure and 0 K.", "In our tests, two codes' Grüneisen parameters differed by up to 0.15 for lines above 170 cm⁻¹, and mostly by up to 0.4 for those from 90 to 150, and none under 90 was compared. For a line near 90 cm⁻¹ that pressure softens fast, they were −5.9 and −4.4.", "Polar modes are taken at their transverse frequencies.", "The vibrations are calculated without spin–orbit coupling, which can shift them with such heavy atoms.", "The remaining notes are on the crystal's structure and ground state.", "The gap in r²SCAN+rVV10 is typically 20 to 30% too narrow, by our tests."], "structure": {"origin_choice": 2, "cell": {"a": 3.978, "c": 5.012}, "sites": [["Pb", "2c", 0.25, 0.25, 0.2363], ["O", "2a", 0.75, 0.25, 0]], "relaxed_in": "r²SCAN+rVV10", "starting_structure": "a measured one from the Crystallography Open Database"}, "values": {"highest_mode_slope_cm-1_per_GPa": 5.5, "highest_mode_gruneisen_parameter": 0.29, "least_gruneisen_parameter_of_modes_from_50_cm-1": -0.37, "modes": [{"frequency_cm-1": 86, "symmetry": "Eg", "allowed_in": "Raman", "gruneisen_parameter": 0.7, "slope_cm-1_per_GPa": 2.8, "kinetic_energy_and_motion": "Pb 100%"}, {"frequency_cm-1": 152, "symmetry": "A1g", "allowed_in": "Raman", "gruneisen_parameter": 0.2, "slope_cm-1_per_GPa": 1.6, "kinetic_energy_and_motion": "Pb 100%"}, {"frequency_cm-1": 254, "symmetry": "Eu", "allowed_in": "infrared", "gruneisen_parameter": 0.37, "slope_cm-1_per_GPa": 4.2, "kinetic_energy_and_motion": "O 93%; stretches Pb–O"}, {"frequency_cm-1": 351, "symmetry": "B1g", "allowed_in": "Raman", "gruneisen_parameter": 0.28, "slope_cm-1_per_GPa": 4.4, "kinetic_energy_and_motion": "O 100%"}, {"frequency_cm-1": 401, "symmetry": "A2u", "allowed_in": "infrared", "gruneisen_parameter": -0.37, "slope_cm-1_per_GPa": -6.6, "kinetic_energy_and_motion": "O 93%"}, {"frequency_cm-1": 421, "symmetry": "Eg", "allowed_in": "Raman", "gruneisen_parameter": 0.29, "slope_cm-1_per_GPa": 5.5, "kinetic_energy_and_motion": "O 100%; stretches Pb–O"}], "bulk_modulus_GPa": 23, "percent_change_of_axes_for_1_percent_of_volume": {"a": 0.03, "c": 0.93}}, "measured": ["Measured: bulk modulus 23.1 GPa (powder, high-pressure X-ray diffraction)."], "ground_state": {"method": "r²SCAN+rVV10", "program": "dft", "energy_above_hull_meV_per_atom": 0, "magnetic_order": "none"}, "notes_on_the_results": {"notes": ["A separate calculation of its harmonic spectrum, by frozen waves, found no imaginary mode at its own wavevectors."]}, "run_times": {"this_property": ["r²SCAN+rVV10 relaxation in a fixed cell, 5 runs (4 atoms, 490 k-points): from 4 s (1 step) to 13 s (3 steps) on 4 vCPUs (AMD EPYC), summing to 45 s.", "r²SCAN+rVV10 finite-difference Γ-point phonons with their ground state, 3 runs (4 atoms, 192 k-points): 34 to 45 s each on 4 vCPUs, summing to 1.9 min.", "Together these used 11 vCPU-minutes."]}}